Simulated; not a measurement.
{"formula": "Hf6Zn5Al", "space_group": "Immm", "property": "relaxed structure and formation energy", "method": {"name": "r²SCAN", "program": "dft", "known_error": "On alloys and other crystals with few anions or none in our tests, it missed measured formation enthalpies by 0.05 eV per atom and volumes by 1.5% on average. Its competing phases and elements may have used any of our builds. Put on one zero, their energies agreed within 0.13 meV per atom in nine of ten, but about one magnetic run in fifty ended in another state."}, "notes": ["A learned potential took the relaxation's first steps, and DFT finished it. No distortion of lower symmetry was looked for, except any that an order of spins or orbitals brings, so the crystal may be unstable against one.", "The values with spin–orbit coupling rest on a further run, with no atom moved. All the others leave it out.", "The hull is built from a list of measured and predicted phases of these elements, in the same method. Most of those were relaxed by a learned potential and then loosely by DFT, which in a few left the potential's cell as it was.", "In our tests the cohesive energies of 22 transition metals missed by 0.4 eV per atom on average, and a compound carries its elements' errors in proportion.", "The states at the Fermi level are averaged over about 0.1 eV.", "A label such as Hf1 counts that element's sites, in the structure's order.", "The formation energy is relative to hcp Hf, hcp Zn and fcc Al.", "Our list of phases has no other structure of this formula, so none was compared."], "structure": {"cell": {"a": 4.635, "b": 6.632, "c": 13.911}, "sites": [["Hf", "4g", 0, 0.2456, 0], ["Hf", "8l", 0, 0.2521, 0.332], ["Zn", "2b", 0, 0.5, 0.5], ["Zn", "4i", 0, 0, 0.1673], ["Zn", "4j", 0.5, 0, 0.3342], ["Al", "2c", 0.5, 0.5, 0]], "relaxed_in": "r²SCAN", "before_relaxation": {"source": "a calculated one from the Alexandria database", "space_group": "Immm", "cell": {"a": 4.68, "b": 6.638, "c": 14.044}, "sites": [["Hf", "4g", 0, 0.2463, 0], ["Hf", "8l", 0, 0.2518, 0.3322], ["Zn", "2b", 0, 0.5, 0.5], ["Zn", "4i", 0, 0, 0.1672], ["Zn", "4j", 0.5, 0, 0.3338], ["Al", "2c", 0.5, 0.5, 0]]}}, "values": {"formation_energy_eV_per_atom": -0.24, "energy_above_hull_meV_per_atom": 49, "cohesive_energy_eV_per_atom": 4.33, "band_gap_eV": 0.0, "states_at_fermi_level_per_eV_per_atom": 0.4, "unenhanced_sommerfeld_coefficient_mJ_per_K2_per_mol_of_atoms": 0.95, "density_g_per_cm3": 11.07, "volume_Å3_per_atom": 17.82, "magnetic_order": "none", "formation_energy_with_spin_orbit_eV_per_atom": -0.241, "band_gap_with_spin_orbit_eV": 0.0, "states_at_fermi_level_with_spin_orbit_per_eV_per_atom": 0.42, "dimensions_of_bonding": 3, "is_polar": false, "nearest_neighbours_Å": {"Hf–Zn": 2.83, "Hf–Al": 2.87}, "neighbours": {"Hf1": "6 Zn (2 at 2.83, 2 at 2.84 and 2 at 2.86 Å), 2 Al at 2.87 Å and 6 Hf (1 at 3.26, 4 at 3.29 and 1 at 3.37 Å)", "Hf2": "7 Zn (4 at 2.84 and 3 at 2.86 Å), 1 Al at 2.87 Å and 6 Hf (2 at 3.25, 3 at 3.29 and 1 at 3.34 Å)", "Zn1": "8 Hf (4 at 2.83 and 4 at 2.86 Å), 4 Zn at 3.28 Å and 2 Al at 3.32 Å", "Zn2": "8 Hf at 2.84 Å and 6 Zn (4 at 3.28 and 2 at 3.32 Å)", "Zn3": "8 Hf (2 at 2.84 and 6 at 2.86 Å), 2 Al at 3.27 Å and 4 Zn (2 at 3.28 and 2 at 3.32 Å)", "Al": "8 Hf at 2.87 Å and 6 Zn (4 at 3.27 and 2 at 3.32 Å)"}, "lowest_mixture_of_other_formulas": [{"formula": "Hf6Zn7", "space_group": "R-3m", "share_of_atoms": 0.722, "formation_energy_eV_per_atom": -0.256, "structure_is_from": "OQMD"}, {"formula": "Hf4Al3", "space_group": "P6/mmm", "share_of_atoms": 0.194, "formation_energy_eV_per_atom": -0.446, "structure_is_from": "the Materials Project"}, {"formula": "Hf2Zn", "space_group": "I4/mmm", "share_of_atoms": 0.083, "formation_energy_eV_per_atom": -0.202, "structure_is_from": "the Materials Project"}], "energy_above_that_mixture_meV_per_atom": 49}, "notes_on_the_results": {"notes": ["No lower state came from starting with parallel spins."]}, "run_times": {"relaxation_and_ground_state": ["The learned potential PET-MAD, first guess at the structure, which DFT may not use (12 atoms): 16 s on 4 vCPUs (Intel Xeon).", "r²SCAN single point, 4 runs (12 atoms): from 22 s (144 k-points, light settings) to 48 s (48 k-points, spin-polarised) on 4 vCPUs (Intel Xeon), summing to 2.5 min.", "r²SCAN single point (12 atoms, 432 k-points): 10 s on 16 vCPUs (AMD EPYC).", "r²SCAN relaxation, 2 runs (12 atoms): 8 s (200 k-points, 6 steps) and 37 s (432 k-points, 5 steps) on 16 vCPUs.", "r²SCAN single point with band energies (12 atoms, 192 k-points, bands at 175 k-points): 10 s on 16 vCPUs (AMD EPYC).", "r²SCAN single point with density of states (12 atoms, 135 k-points, 1,080-point k-mesh for the density of states): 13 s on 16 vCPUs (AMD EPYC).", "r²SCAN+SOC single point with density of states (12 atoms, 135 k-points, 1,080-point k-mesh for the density of states): 47 s on 16 vCPUs (AMD EPYC).", "Together these used 44 vCPU-minutes."]}}